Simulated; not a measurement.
{"formula": "In3Al5O12", "space_group": "Ia-3d", "property": "refractive index and optical absorption", "method": {"name": "r²SCAN by independent particles, moved to HSE06's gap, without excitons, local fields, phonons or spin–orbit coupling", "program": "dft", "known_error": "In our tests on 54 crystals with direct gaps over 1.2 eV, it missed the refractive index measured below the gap by 3% on average, while Abbe numbers were about a quarter too high, and absorption near the edge was often only half the measured."}, "notes": ["The remaining notes are on the crystal's structure and ground state.", "The gap in r²SCAN is typically 20 to 30% too narrow, by our tests."], "values": {"refractive_index_at_long_wavelengths": 1.85, "electronic_permittivity": 3.41, "refractive_index_at_589_nm": 1.87, "abbe_number": 42, "onset_of_direct_absorption_at_1_per_μm_eV": 4.82, "onset_above_band_gap_eV": 0.61, "onset_of_direct_absorption_at_10_per_μm_eV": 5.23, "direct_absorption_at_589_nm_per_μm": 0, "efficiency_of_an_ideal_solar_cell_0.5_μm_thick_by_direct_absorption_percent": 0.0}, "structure": {"cell": {"a": 11.834}, "sites": [["In", "24c", 0.125, 0, 0.25], ["Al", "16a", 0, 0, 0], ["Al", "24d", 0.375, 0, 0.25], ["O", "96h", 0.0287, 0.0521, 0.6499]], "relaxed_in": "r²SCAN", "starting_structure": "a calculated one from the Alexandria database"}, "ground_state": {"method": "r²SCAN", "program": "dft", "energy_above_hull_meV_per_atom": 48, "magnetic_order": "none"}, "notes_on_the_results": {"notes": ["Every transition is moved up by 0.95 eV, which makes the least direct gap 4.29 eV, as in HSE06. The band gap in HSE06 is 4.22 eV, and without phonons nothing is absorbed between the two.", "The transition across r²SCAN's least direct gap, at Γ, is forbidden or nearly so: its Kane energy 2|p|²/m is under 0.01 eV. The first transition at that point whose mean Kane energy is 1 eV or more lies 0.54 eV higher.", "Direct absorption that is under 1 per μm, but can still matter in a thick piece, begins at the least direct gap of 4.29 eV.", "Up to 11 eV, the mean ε₂, smoothed by 0.1 eV, has peaks of 1.9 at 7.2 eV and 3.6 at 9.9 eV.", "The onsets share the error of HSE06's gap. In our tests on crystals other than halides to which it gave 4 to 6 eV, HSE06 missed 14 measured band gaps by 0.4 eV on average, nearly always too narrow, and 28 edges of absorption by as much, either way."]}, "run_times": {"this_property": ["HSE06 single point with band energies (80 atoms, 2×2×2 k-mesh, bands at 2 k-points): 28 s on 32 vCPUs (AMD EPYC).", "r²SCAN single point with independent-particle optics (80 atoms, 3×3×3 k-mesh, 197 empty bands, k·p interpolation between the k-points): 6.0 min on 16 vCPUs (AMD EPYC).", "r²SCAN single point with independent-particle optics (80 atoms, 3×3×3 k-mesh, 1 k-point for the optics, 113 empty bands): 79 s on 4 vCPUs (Intel Xeon 6975P-C).", "Together these used 1.9 vCPU-hours."]}}